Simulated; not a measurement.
{"material": "AlN with La on 25% of the cation sites, with the dopants in quasi-random arrangement 3, stress-free", "series": ["AlN with 12 La on cation sites, in a cell of 48 formula units, stress-free: the dopants' arrangement changes", "AlN with 12 X on cation sites, in a cell of 48 formula units, with the dopants in quasi-random arrangement 3, stress-free: the element X changes", "AlN with n La on cation sites, in a cell of 48 formula units, with the dopants in quasi-random arrangement 3, stress-free: the number n changes"], "method": "Plane-wave PAW DFT in our DFT code, with static nuclei, in a neutral periodic cell of 48 formula units, Al36La12N48. Structures were searched with the learned potential PET-MAD, which also proposed the steps, and relaxed on r²SCAN+rVV10's forces at the k-point (¼, ¼, ¼). Values in r²SCAN, PBEsol and LDA are each relaxed again in that functional, on its own lattice, and HSE06's are single points on the r²SCAN+rVV10 structures. Energies, gaps and charges are taken on four k-points that include Γ, after a search for lower electronic states, which also tries spin in the main method, and in the others if the gap is narrow. A gap is between the last filled and the first empty level there, a defect's included. The smooth cutoff is centred at 570 eV, or 510 eV in HSE06. The cell's size and c/a are free, and it keeps its hexagonal or cubic shape. The cations are in one fixed quasi-random arrangement. Coordinations are Hoppe's effective ones, with their weighted bond lengths. The layered structure is the wurtzite's own cell, relaxed with each column's mean buckling held at zero, so it needn't be a minimum. Rock salt and zinc blende have a quasi-random arrangement of their own. Two cells' levels are lined up by the mean electrostatic potential at their N atoms. There is no vibrational, surface or interface energy.", "known_errors": ["The checks against measurements give mean differences, for r²SCAN+rVV10 unless another method is named. Our marks were set beforehand. A value's is in brackets, and changes between compositions or stresses have to be within 50% of their size, with 80% going the right way.", "The lattice constant a, against AlScN and GaScN films: 0.8% off on 13 values (mark 1%); the changes are 31% off; 9 of 9 go the right way. This met our marks.", "The ratio c/a, against AlScN, AlBN, GaScN and ZnMgO films: 0.9% off on 20 values (mark 1.5%); the changes are 33% off; 12 of 12 go the right way. This met our marks.", "The HSE06 gap, against AlScN, AlBN, AlYN and ZnMgO films: 12% off on 13 values (mark 10%); the changes are 39% off; 7 of 8 go the right way. This missed our marks.", "The dopant's share past which rock salt is lower than wurtzite, against where it first appears in films: 33% off on 4 values (mark 25%). This missed our marks. It's 49% against 35 to 40% in AlScN, 37% against 58% in ZnMgO, and 19% against 30% in AlCrN.", "Other dopants weren't checked, nor the effects of vacancies or strain.", "VASP's r²SCAN+rVV10 differs by 1% on 7 energies (of 339 meV per formula unit on average).", "In undoped crystals, on 33 energies (of 350 meV per formula unit on average), the differences from the RPA are 3% for r²SCAN+rVV10, 5% for r²SCAN, 9% for PBEsol, 6% for LDA and 4% for HSE06.", "A doped cell's stress-free phases are searched twice, the second time harder. So a lower form may remain.", "Another quasi-random arrangement of the dopants changed 36 energies between phases by 5% on average, and 27 meV per formula unit at most."], "energy_over_the_wurtzite_phase_meV_per_formula_unit": {"layered hexagonal (held flat)": {"r²SCAN+rVV10": 258.5, "r²SCAN": 246.3, "PBEsol": 213.0, "LDA": 215.9, "HSE06": 252.1, "methods_agree_on_the_sign": "yes"}, "zinc blende": {"r²SCAN+rVV10": -13.8, "r²SCAN": -13.0, "PBEsol": -5.4, "LDA": -7.2, "HSE06": -8.3, "methods_agree_on_the_sign": "yes"}}, "lowest_of_these": {"r²SCAN+rVV10": "zinc blende", "r²SCAN": "zinc blende", "PBEsol": "zinc blende", "LDA": "zinc blende", "HSE06": "zinc blende"}, "changes": {"from": "AlN with La on 25% of the cation sites, stress-free", "the wurtzite phase's own energy, in meV per formula unit": {"r²SCAN+rVV10": 76.6, "r²SCAN": 75.8, "PBEsol": 68.4, "LDA": 71.1, "HSE06": 75.8, "methods_agree_on_the_sign": "yes"}, "the layered hexagonal (held flat) phase's energy over the wurtzite phase's, in meV per formula unit": {"r²SCAN+rVV10": -61.0, "r²SCAN": -73.9, "PBEsol": -53.2, "LDA": -55.9, "HSE06": -63.8, "methods_agree_on_the_sign": "yes"}, "the zinc blende phase's energy over the wurtzite phase's, in meV per formula unit": {"r²SCAN+rVV10": -115.0, "r²SCAN": -113.9, "PBEsol": -102.3, "LDA": -105.6, "HSE06": -115.5, "methods_agree_on_the_sign": "yes"}, "the wurtzite phase's gap, in eV": {"r²SCAN+rVV10": -0.07, "r²SCAN": -0.07, "PBEsol": -0.1, "LDA": -0.08, "HSE06": -0.07, "methods_agree_on_the_sign": "yes"}, "the wurtzite phase's last filled and first empty levels, in eV": {"HSE06": [0.03, -0.04]}}, "phases": {"wurtzite": {"search": "PET-MAD relaxed 51 starts, of which 51 kept this phase, and r²SCAN+rVV10 refined 2.", "r²SCAN+rVV10": {"a_A": 3.329, "c_A": 5.258, "c_over_a": 1.579, "mean_u": 0.3859, "least_and_most_buckling_of_a_column_A": [0.18, 0.82], "volume_per_cation_site_A3": 25.24, "by_element": {"Al": {"coordination": 3.9, "bond_A": 1.927, "bader_charge_e": 2.47}, "La": {"coordination": 4.1, "bond_A": 2.349, "bader_charge_e": 1.79}, "N": {"coordination": 3.3, "bond_A": 1.948, "bader_charge_e": -2.3}}}, "r²SCAN": {"a_A": 3.336, "c_A": 5.269}, "PBEsol": {"a_A": 3.332, "c_A": 5.247}, "LDA": {"a_A": 3.305, "c_A": 5.205}, "gap_eV": {"r²SCAN+rVV10": 2.25, "r²SCAN": 2.29, "PBEsol": 1.78, "LDA": 1.83, "HSE06": 3.03}}, "layered hexagonal (held flat)": {"r²SCAN+rVV10": {"a_A": 3.516, "c_A": 4.662, "c_over_a": 1.326, "mean_u": 0.5, "least_and_most_buckling_of_a_column_A": [0.0, 0.0], "volume_per_cation_site_A3": 24.95, "by_element": {"Al": {"coordination": 4.0, "bond_A": 1.946, "bader_charge_e": 2.48}, "La": {"coordination": 4.3, "bond_A": 2.353, "bader_charge_e": 1.79}, "N": {"coordination": 3.3, "bond_A": 1.967, "bader_charge_e": -2.31}}}, "r²SCAN": {"a_A": 3.465, "c_A": 5.082}, "PBEsol": {"a_A": 3.572, "c_A": 4.471}, "LDA": {"a_A": 3.548, "c_A": 4.42}, "gap_eV": {"r²SCAN+rVV10": 1.9, "r²SCAN": 1.9, "PBEsol": 1.67, "LDA": 1.67, "HSE06": 2.54}, "last_filled_and_first_empty_levels'_shifts_from_the_wurtzite_phase_eV": {"HSE06": [0.25, -0.23]}}, "rock salt": {"search": "PET-MAD relaxed 27 starts, of which 0 kept this phase, and r²SCAN+rVV10 refined 2.", "not_found": "In r²SCAN+rVV10 it distorted past our own limit of 0.40 Å rms. It ended 0.80 Å rms from that lattice's sites. That end lies at +210.1 meV per formula unit from the wurtzite phase."}, "zinc blende": {"search": "PET-MAD relaxed 51 starts, of which 51 kept this phase, and r²SCAN+rVV10 refined 2.", "r²SCAN+rVV10": {"a_A": 4.648, "volume_per_cation_site_A3": 25.1, "by_element": {"Al": {"coordination": 3.9, "bond_A": 1.918, "bader_charge_e": 2.47}, "La": {"coordination": 4.0, "bond_A": 2.365, "bader_charge_e": 1.79}, "N": {"coordination": 3.2, "bond_A": 1.934, "bader_charge_e": -2.3}}}, "r²SCAN": {"a_A": 4.657}, "PBEsol": {"a_A": 4.648}, "LDA": {"a_A": 4.61}, "gap_eV": {"r²SCAN+rVV10": 2.48, "r²SCAN": 2.49, "PBEsol": 1.96, "LDA": 2.03, "HSE06": 3.28}, "last_filled_and_first_empty_levels'_shifts_from_the_wurtzite_phase_eV": {"HSE06": [-0.17, 0.08]}}}, "r²SCAN+rVV10_structure_of_the_wurtzite_phase": {"cell_A": [[9.988, 0.0, 0.0], [0.0, 11.533, 0.0], [0.0, 0.0, 10.516]], "fractional_positions": {"Al": "0.0074 0.0077 0.9923; 0.1607 0.2427 0.9945; 0.9930 0.1656 0.2382; 0.1620 0.3922 0.2401; 0.9898 0.0099 0.5028; 0.1676 0.2580 0.4931; 0.0029 0.1652 0.7493; 0.1658 0.4041 0.7524; 0.0056 0.4765 0.9874; 0.0105 0.4873 0.5182; 0.1622 0.7395 0.5389; 0.9848 0.6501 0.7566; 0.1641 0.9331 0.7598; 0.3395 0.0244 0.9968; 0.4906 0.2555 0.9874; 0.3379 0.1865 0.2363; 0.4799 0.4152 0.2421; 0.4955 0.2650 0.5095; 0.3300 0.1718 0.7573; 0.4835 0.4074 0.7478; 0.3184 0.4737 0.9887; 0.5131 0.9305 0.2601; 0.3251 0.4870 0.5161; 0.3358 0.6485 0.7355; 0.4920 0.9230 0.7606; 0.8421 0.2488 0.9842; 0.6761 0.0223 0.5208; 0.8431 0.2510 0.5199; 0.6657 0.1809 0.7355; 0.8472 0.4061 0.7458; 0.8398 0.7481 0.9962; 0.6618 0.6737 0.2547; 0.8256 0.9242 0.2440; 0.6700 0.4922 0.5174; 0.6677 0.6778 0.7616; 0.8530 0.9088 0.7523", "La": "0.1600 0.7477 0.9616; 0.0111 0.6548 0.2465; 0.1699 0.9344 0.2426; 0.3170 0.0161 0.4963; 0.4836 0.7538 0.0112; 0.3442 0.6366 0.2802; 0.5257 0.7609 0.5058; 0.6904 0.0071 0.9748; 0.6548 0.1578 0.2680; 0.8118 0.4205 0.2553; 0.6625 0.4934 0.9739; 0.8594 0.7626 0.4896", "N": "0.9677 0.0111 0.1709; 0.1607 0.2319 0.1822; 0.0079 0.1699 0.4355; 0.1644 0.4136 0.4355; 0.0007 0.0049 0.6882; 0.1664 0.2434 0.6831; 0.9988 0.1627 0.9311; 0.1608 0.3977 0.9318; 0.0156 0.4698 0.1680; 0.1959 0.7514 0.1799; 0.0352 0.6391 0.4722; 0.1165 0.8870 0.4643; 0.0069 0.4902 0.6990; 0.1546 0.7528 0.7212; 0.9673 0.6334 0.9411; 0.1765 0.9557 0.9463; 0.3749 0.0292 0.1867; 0.4876 0.2687 0.1696; 0.3379 0.2062 0.4210; 0.4987 0.4219 0.4447; 0.3307 0.0064 0.7119; 0.4882 0.2487 0.6896; 0.3286 0.1773 0.9382; 0.4667 0.4001 0.9214; 0.3136 0.4617 0.1734; 0.5125 0.7717 0.2527; 0.3229 0.6557 0.5152; 0.5273 0.9609 0.4374; 0.3244 0.4794 0.6912; 0.4973 0.7554 0.7305; 0.3348 0.6215 0.9165; 0.4792 0.9410 0.9320; 0.6669 0.9784 0.1867; 0.8442 0.2399 0.1665; 0.6689 0.1867 0.4968; 0.8403 0.4107 0.4810; 0.6741 0.9971 0.7059; 0.8450 0.2454 0.6973; 0.6638 0.2055 0.9209; 0.8615 0.3965 0.9242; 0.6022 0.5306 0.1906; 0.8155 0.7599 0.1854; 0.6923 0.6308 0.4264; 0.8261 0.9643 0.4280; 0.6604 0.4996 0.7052; 0.8322 0.7462 0.7061; 0.6819 0.6941 0.9339; 0.8916 0.8937 0.9254"}}, "run_times": ["one phase's search with PET-MAD, and its r²SCAN+rVV10 relaxations in our DFT code, 6 runs (96 atoms): 172 to 785 s each on 8 vCPUs (AMD EPYC, Intel Xeon).", "one route's r²SCAN+rVV10 relaxations and elastic bands in our DFT code, with starts and steps from PET-MAD (96 atoms): 1,668 s on 8 vCPUs (Intel Xeon).", "r²SCAN+rVV10 single points in our DFT code, with a search for lower electronic states and Bader charges (96 atoms): 1,334 s on 8 vCPUs (Intel Xeon).", "the phases, bands and saddle relaxed again in r²SCAN, in our DFT code, with steps from PET-MAD (96 atoms): 4,040 s on 8 vCPUs (Intel Xeon).", "r²SCAN single points in our DFT code, with a search for lower electronic states (96 atoms): 111 s on 8 vCPUs (AMD EPYC).", "the phases, bands and saddle relaxed again in PBEsol, in our DFT code, with steps from PET-MAD (96 atoms): 2,249 s on 8 vCPUs (Intel Xeon).", "PBEsol single points in our DFT code, with a search for lower electronic states (96 atoms): 52 s on 8 vCPUs (AMD EPYC).", "the phases, bands and saddle relaxed again in LDA, in our DFT code, with steps from PET-MAD (96 atoms): 1,414 s on 8 vCPUs (Intel Xeon).", "LDA single points in our DFT code, with a search for lower electronic states (96 atoms): 93 s on 8 vCPUs (Intel Xeon).", "HSE06 single points in our DFT code, with a search for lower electronic states (96 atoms): 32 s on one H100."]}